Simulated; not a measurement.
{"formula": "TiVRu", "space_group": "Cmcm", "property": "Bader charges", "method": {"name": "r²SCAN, with Bader's analysis of the density", "program": "our DFT code", "known_error": "In our tests on over 100 crystals, our DFT code's and VASP's mean charges of an element differed by 0.01 e in the median, and by about 0.3 e at most, in perchlorates, where our DFT code's match a calculation with all the electrons."}, "notes": ["A Bader charge is not an oxidation state: in a salt it's usually smaller, and in an alloy it also counts how the atoms share the space.", "Our own script averages the atoms' charges, and gives any maximum of the density on a bond between two like atoms of a non-metal or metalloid to those atoms.", "Electrons between the atoms, as in an electride, count as an atom's unless the density has a maximum there."], "structure": {"cell": {"a": 4.263, "b": 9.334, "c": 4.247}, "sites": [["Ti", "4c", 0, 0.0903, 0.25], ["V", "4c", 0, 0.4156, 0.25], ["Ru", "4c", 0, 0.7512, 0.25]], "relaxed_in": "r²SCAN", "starting_structure": "a calculated one from the Alexandria database"}, "values": {"mean_charges_e": {"Ti": 1.16, "V": 0.32, "Ru": -1.48}, "mean_basin_volumes_Å3": {"Ti": 10.0, "V": 12.8, "Ru": 19.4}}, "ground_state": {"method": "r²SCAN", "program": "our DFT code", "energy_above_hull_meV_per_atom": 73, "magnetic_order": "none"}, "run_times": {"this_property": ["Our DFT code, r²SCAN single point with Bader charges (6 atoms, 1,024 k-points): 18 s on 4 vCPUs (AMD EPYC)."]}}